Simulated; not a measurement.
{"formula": "Co2Sn3S3", "space_group": "R-3", "property": "band gap", "method": {"name": "HSE06, without phonons or spin–orbit coupling, but for the values that name the coupling", "program": "dft", "known_error": "In our tests on eight compounds of Cr, Fe, Co or Ni without moments, HSE06's gap was always wider than the measured one, by 0.5 to 2.3 eV, about as much as it lay above plain r²SCAN's."}, "notes": ["The change that spin–orbit coupling makes to the gap is from HSE06 made self-consistent with it.", "Coordinates of k are in the reciprocal axes of the conventional cell."], "structure": {"cell": {"a": 11.955, "c": 14.602}, "sites": [["Co", "6c", 0, 0, 0.2379], ["Co", "18f", -0.0003, 0.4944, 0.2372], ["Sn", "18f", 0.0106, 0.1714, 0.3399], ["Sn", "18f", 0.0617, 0.6058, 0.6059], ["S", "18f", 0.0114, 0.1744, 0.834], ["S", "18f", 0.0545, 0.6053, 0.1044]], "relaxed_in": "r²SCAN", "starting_structure": "a calculated one from the Alexandria database"}, "values": {"band_gap_eV": 0.98, "gap_type": "indirect", "valence_top_at": "Γ", "conduction_bottom_at": "zone-boundary point k = (0, 1, 0.5)", "least_direct_gap_eV": 1.23, "least_direct_gap_at": "Γ", "band_gap_with_spin_orbit_eV": 0.99, "least_direct_gap_with_spin_orbit_eV": 1.23}, "ground_state": {"method": "r²SCAN", "program": "dft", "energy_above_hull_meV_per_atom": 0, "band_gap_eV": 0.73, "band_gap_with_spin_orbit_eV": 0.73, "magnetic_order": "none"}, "run_times": {"this_property": ["HSE06 single point with band energies (32 atoms, 32 k-points, bands at 3 k-points): 66 s on 32 vCPUs (AMD EPYC).", "HSE06 single point with band energies (32 atoms, 2×2×2 k-mesh, bands at 1 k-point): 26 s on 16 vCPUs (AMD EPYC).", "HSE06 single point (32 atoms, 32 k-points): 48 s on 32 vCPUs (AMD EPYC).", "HSE06+SOC single point with band energies (32 atoms, 2×2×2 k-mesh, bands at 1 k-point): 2.0 min on 32 vCPUs (AMD EPYC).", "Together these used 2.2 vCPU-hours."]}}